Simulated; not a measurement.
{"material": "Pb(001) on WC-ended W₂C(110) (ζ-Fe₂N structure)", "family": "metal films on conducting carbides and nitrides", "design": {"metal": "Pb(001)", "substrate": "W2C(110):WC"}, "interface": "Pb(001) on WC-ended W₂C(110) (ζ-Fe₂N structure)", "metal_structure": "fcc", "model": "A clean film on a clean face, at 0 K. It is strained to a common cell with at least six of its atoms to a layer, and never to a smaller one or a multiple of that, even where the two lattices match, so it usually meets the face at many different sites. The work of adhesion is the work to part them, or twice the metal's surface energy if that is less. The contact angle follows from it by the Young–Dupré equation.", "method": "r²SCAN+rVV10 with PAW at 450 eV, in the DFT code. The learned potential PET-MAD searched for the face's reconstruction and the film's placing, and DFT relaxed the lowest that it found, with the ceramic's lower half held and the film's outer layers rigid. There is no dipole correction. The metal's surface energy is for the film's own strain, by r²SCAN+rVV10, with its own PAW datasets and a smooth cutoff centred on 330 eV. The crystal was strained in the plane as the film is, and its planes' spacing was relaxed. A slab of eight such planes, with one cell in the plane and so no room to reconstruct, was relaxed, and counted from that crystal. With no strain that method gives 0.47 J/m², against 0.47 at 450 eV in the DFT code. Each material's crystal, the ceramic's surface energy and an insulator's band edges were calculated once beforehand, and aren't among this design's timed runs. The crystals and edges are from the DFT code, and a surface energy whose method isn't given above is from the DFT code.", "check_against_measurements": {"summary": "The work of adhesion was compared with published wetting, mostly read at second hand (Samsonov 1980, Xiao 1996, Nicholas 1998, Frage 2002, and others). Nearly all is of liquid drops, whose works were divided by 0.78, the median ratio of the liquids' measured tensions to the calculated surface energies. Only six pairs on these crystals were scored, too few for a verdict. Changes between Ag, Cu, Co and Ni on TiN were 0.89 J/m² off, against 1.68 for predicting none. The one change of substrate was 2.7 J/m² off, against a single doubtful angle for Co on ZrN, so the least change is supported only for a change of metal. On TiN and TiC, Ag, Cu, Co and Sn came out 0.5 to 1.2 J/m² too high. Pairs that reacted in the laboratory or were disputed were left out, though some are allowed here, such as Co on TiC. The angle was not scored, and the height is unchecked. Those six are all on the rock salt structure. Two that were found later, Cu on Mo₂C and Ag on Ti₂SnC, were missed by 0.1 and 0.2 J/m². The second was calculated to wet fully, so its value is just twice silver's surface energy. The other structures are unchecked, as are films of Sb, Bi and compounds.", "properties": {"work of adhesion": {"bar": "missed, with an error in a change of 1.30 J/m² where at most 0.45 was allowed, on 4 independent changes where 8 were needed", "least_change_taken_as_resolved": "1.5 J/m²"}}}, "warnings": ["This face's ending names its highest atoms, or an ionic crystal's highest cation, which needn't make up its whole outer plane."], "caution": "Some of these results are doubtful; see the notes after them.", "work_of_adhesion_J_per_m2": 1.03, "work_to_part_J_per_m2": 1.93, "work_to_part_before_sides_relax_J_per_m2": 2.73, "work_to_part_by_PET_MAD_J_per_m2": 1.6, "given_back_as_sides_relax_J_per_m2": {"film": 0.61, "ceramic": 0.19}, "contact_angle_degrees": 0, "metal_surface_energy_J_per_m2": 0.52, "ceramic_surface_energy_mean_of_both_faces_J_per_m2": 3.34, "first_layer_above_highest_ceramic_atom_angstrom": 1.78, "first_layer_to_nearest_ceramic_atom": {"Pb–W": {"least_angstrom": 3.01, "mean_angstrom": 3.05, "film_atoms": 6, "film_atoms_near_the_least": 6, "near_means_within_angstrom": 0.35}, "Pb–C": {"least_angstrom": 2.54, "mean_angstrom": 2.84, "film_atoms": 6, "film_atoms_near_the_least": 4, "near_means_within_angstrom": 0.35}}, "in_the_top_angstrom_of_a_cell_of_the_bare_face": "2 C and 2 W", "area_angstrom2": 79.8, "film_principal_strains": [0.0487, 0.0334], "angle_as_laid_between_film_shortest_in_plane_bond_and_face_shortest_repeat_degrees": 44.6, "k_mesh": [5, 2, 1], "crystals": ["W₂C is indexed in Pbcn, with a = 4.710 Å, b = 6.064 Å, c = 5.195 Å, as DFT relaxed it. It started from the Materials Project's entry mp-2034, which PET-MAD relaxed first."], "structure_relaxed_by_PET_MAD": {"cell_angstrom": [[0.0, 5.195, 0.0], [-15.358, 0.0, 0.0], [0.0, 0.0, 30.875]], "elements": ["W", "W", "W", "W", "C", "C", "C", "C", "C", "C", "C", "C", "W", "W", "W", "W", "W", "W", "W", "W", "W", "W", "W", "W", "W", "W", "W", "W", "C", "C", "C", "C", "C", "C", "C", "C", "W", "W", "W", "W", "W", "W", "W", "W", "W", "W", "W", "W", "W", "W", "W", "W", "C", "C", "C", "C", "C", "C", "C", "C", "W", "W", "W", "W", "W", "W", "W", "W", "W", "W", "W", "W", "Pb", "Pb", "Pb", "Pb", "Pb", "Pb", "Pb", "Pb", "Pb", "Pb", "Pb", "Pb", "Pb", "Pb", "Pb", "Pb", "Pb", "Pb", "Pb", "Pb", "Pb", "Pb", "Pb", "Pb"], "positions_angstrom": [[-4.642, 2.018, 5.8], [-12.321, 2.018, 5.8], [-0.802, 0.579, 5.801], [-8.481, 0.579, 5.801], [-6.541, 1.214, 5.5], [-14.22, 1.214, 5.5], [-2.702, 1.382, 5.501], [-10.38, 1.382, 5.501], [-4.028, 3.89, 6.342], [-11.707, 3.89, 6.342], [-0.188, 3.902, 6.342], [-7.867, 3.902, 6.342], [-5.946, 4.73, 6.638], [-13.625, 4.73, 6.638], [-2.106, 3.062, 6.638], [-9.785, 3.062, 6.638], [-3.294, 0.368, 7.41], [-10.972, 0.368, 7.41], [-7.132, 2.228, 7.411], [-14.811, 2.228, 7.411], [-4.407, 3.017, 8.35], [-12.086, 3.017, 8.35], [-0.568, 4.775, 8.35], [-8.247, 4.775, 8.35], [-5.637, 0.405, 9.237], [-13.316, 0.405, 9.237], [-1.797, 2.193, 9.237], [-9.476, 2.193, 9.237], [-3.704, 1.272, 9.292], [-11.383, 1.272, 9.292], [-7.544, 1.325, 9.292], [-15.223, 1.325, 9.292], [-1.036, 3.896, 10.202], [-8.715, 3.896, 10.202], [-4.876, 3.896, 10.202], [-12.554, 3.896, 10.202], [-2.965, 4.774, 10.249], [-10.644, 4.774, 10.249], [-6.804, 3.019, 10.249], [-14.483, 3.019, 10.249], [-0.287, 0.418, 11.186], [-7.972, 0.417, 11.183], [-4.13, 2.181, 11.175], [-11.809, 2.182, 11.182], [-1.552, 3.02, 12.06], [-9.234, 3.015, 12.059], [-5.39, 4.776, 12.051], [-13.069, 4.78, 12.056], [-2.713, 0.368, 12.992], [-10.399, 0.359, 12.991], [-6.563, 2.237, 12.982], [-14.23, 2.25, 12.997], [-0.777, 1.284, 12.999], [-8.464, 1.274, 12.999], [-4.626, 1.32, 12.988], [-12.301, 1.325, 13.003], [-4.35, 4.037, 15.72], [-12.003, 4.045, 15.753], [-0.481, 3.757, 15.776], [-8.16, 3.747, 15.764], [-15.313, 4.741, 13.935], [-7.647, 4.722, 13.922], [-3.804, 3.07, 13.895], [-11.465, 3.072, 13.924], [-5.212, 0.466, 14.754], [-12.873, 0.48, 14.782], [-1.341, 2.133, 14.78], [-9.018, 2.103, 14.787], [-6.174, 3.063, 15.654], [-13.837, 3.092, 15.664], [-2.335, 4.683, 15.639], [-9.988, 4.691, 15.677], [-7.418, 5.871, 17.109], [-3.608, 7.1, 16.952], [-13.563, 3.375, 18.733], [-11.229, 7.085, 17.01], [-18.24, 4.464, 18.676], [-15.16, 5.833, 17.104], [-8.355, 7.165, 20.396], [-6.022, 3.546, 18.763], [-12.27, 6.005, 20.205], [-9.967, 4.309, 18.801], [-18.388, 7.046, 20.616], [-15.828, 4.321, 20.706], [-8.112, 4.378, 22.898], [-5.553, 6.975, 22.898], [-13.232, 4.378, 22.898], [-10.672, 6.975, 22.898], [-18.351, 4.378, 22.898], [-15.791, 6.975, 22.898], [-8.112, 6.975, 25.375], [-5.553, 4.378, 25.375], [-13.232, 6.975, 25.375], [-10.672, 4.378, 25.375], [-18.351, 6.975, 25.375], [-15.791, 4.378, 25.375]]}, "structure_relaxed_by_DFT": {"cell_angstrom": [[0.0, 5.195, 0.0], [-15.358, 0.0, 0.0], [0.0, 0.0, 30.875]], "elements": ["W", "W", "W", "W", "C", "C", "C", "C", "C", "C", "C", "C", "W", "W", "W", "W", "W", "W", "W", "W", "W", "W", "W", "W", "W", "W", "W", "W", "C", "C", "C", "C", "C", "C", "C", "C", "W", "W", "W", "W", "W", "W", "W", "W", "W", "W", "W", "W", "W", "W", "W", "W", "C", "C", "C", "C", "C", "C", "C", "C", "W", "W", "W", "W", "W", "W", "W", "W", "W", "W", "W", "W", "Pb", "Pb", "Pb", "Pb", "Pb", "Pb", "Pb", "Pb", "Pb", "Pb", "Pb", "Pb", "Pb", "Pb", "Pb", "Pb", "Pb", "Pb", "Pb", "Pb", "Pb", "Pb", "Pb", "Pb"], "positions_angstrom": [[-4.642, 2.018, 5.8], [-12.321, 2.018, 5.8], [-0.802, 0.579, 5.801], [-8.481, 0.579, 5.801], [-6.541, 1.214, 5.5], [-14.22, 1.214, 5.5], [-2.702, 1.382, 5.501], [-10.38, 1.382, 5.501], [-4.028, 3.89, 6.342], [-11.707, 3.89, 6.342], [-0.188, 3.902, 6.342], [-7.867, 3.902, 6.342], [-5.946, 4.73, 6.638], [-13.625, 4.73, 6.638], [-2.106, 3.062, 6.638], [-9.785, 3.062, 6.638], [-3.294, 0.368, 7.41], [-10.972, 0.368, 7.41], [-7.132, 2.228, 7.411], [-14.811, 2.228, 7.411], [-4.407, 3.017, 8.35], [-12.086, 3.017, 8.35], [-0.568, 4.775, 8.35], [-8.247, 4.775, 8.35], [-5.637, 0.405, 9.237], [-13.316, 0.405, 9.237], [-1.797, 2.193, 9.237], [-9.476, 2.193, 9.237], [-3.704, 1.272, 9.292], [-11.383, 1.272, 9.292], [-7.544, 1.325, 9.292], [-15.223, 1.325, 9.292], [-1.036, 3.896, 10.202], [-8.715, 3.896, 10.202], [-4.876, 3.896, 10.202], [-12.554, 3.896, 10.202], [-2.965, 4.774, 10.249], [-10.644, 4.774, 10.249], [-6.804, 3.019, 10.249], [-14.483, 3.019, 10.249], [-0.281, 0.414, 11.164], [-7.965, 0.415, 11.159], [-4.123, 2.183, 11.155], [-11.802, 2.183, 11.165], [-1.573, 3.041, 12.081], [-9.258, 3.033, 12.07], [-5.413, 4.759, 12.068], [-13.094, 4.763, 12.074], [-2.716, 0.386, 13.002], [-10.399, 0.374, 12.993], [-6.568, 2.23, 12.982], [-14.231, 2.229, 12.991], [-0.791, 1.291, 12.974], [-8.479, 1.284, 12.97], [-4.64, 1.312, 12.965], [-12.311, 1.315, 12.982], [-4.375, 4.045, 15.694], [-12.01, 4.046, 15.737], [-0.48, 3.774, 15.766], [-8.172, 3.77, 15.746], [-15.32, 4.721, 13.884], [-7.653, 4.711, 13.877], [-3.823, 3.091, 13.853], [-11.478, 3.094, 13.881], [-5.214, 0.457, 14.733], [-12.865, 0.474, 14.77], [-1.318, 2.156, 14.762], [-9.004, 2.135, 14.76], [-6.18, 3.073, 15.632], [-13.834, 3.112, 15.627], [-2.338, 4.659, 15.6], [-9.984, 4.696, 15.637], [-7.372, 5.917, 17.075], [-3.562, 7.108, 16.893], [-13.578, 3.318, 18.646], [-11.151, 7.119, 16.985], [-18.269, 4.48, 18.607], [-15.149, 5.84, 17.07], [-8.374, 7.149, 20.334], [-6.035, 3.526, 18.723], [-12.354, 5.92, 20.043], [-9.84, 4.381, 18.772], [-18.434, 7.032, 20.543], [-15.854, 4.317, 20.585], [-8.126, 4.367, 22.724], [-5.567, 6.964, 22.724], [-13.246, 4.367, 22.724], [-10.686, 6.964, 22.724], [-18.365, 4.367, 22.724], [-15.805, 6.964, 22.724], [-8.126, 6.964, 25.201], [-5.567, 4.367, 25.201], [-13.246, 6.964, 25.201], [-10.686, 4.367, 25.201], [-18.365, 6.964, 25.201], [-15.805, 4.367, 25.201]]}, "work_of_adhesion_is_capped": "The calculated work to part is larger than the metal's own work of cohesion, so the work of adhesion is the latter. The work to part is the interface's, and a margin of under about 0.1 J/m² doesn't settle which would break first.", "notes_on_the_results": {"warnings": ["The first layer's atoms have moved sideways against one another by 1.2 Å in rms, so that layer has turned or rearranged under the rest of the film, and the results are for that structure. In PET-MAD this placing takes 1.60 J/m² to part, against a median of 1.58 for all 16.", "Relaxed from where they part, the two sides would give 2.08 J/m². The work to part is less, since a side lies lower when it's relaxed as it was first made.", "To fit the cell, the film's area is enlarged by over 5%. The metal's surface energy is that strained film's. The comparison with measurements used unstrained ones, so it doesn't test this one.", "The work to part, the contact angle and any cap on the work of adhesion are the strained film's too. A thick film or a drop would shed the strain, and its values would need a less strained cell.", "In every placing that PET-MAD tried, some atom left its layer, so this interface is not abrupt."]}, "run_times": ["search of a film's placings with PET-MAD (96 atoms): 102 s on 16 vCPUs (AMD EPYC).", "r²SCAN+rVV10 relaxation of a slab, 5 runs (24 to 96 atoms): 35 to 615 s each on 16 vCPUs (AMD EPYC, Intel Xeon).", "r²SCAN+rVV10 relaxation of a metal's crystal and slab, 2 runs (8 atoms): 9 to 26 s each on 16 vCPUs (AMD EPYC, Intel Xeon)."]}